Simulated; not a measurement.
{"formula": "LaAlO3", "space_group": "P2_1/c", "property": "Bader charges", "method": {"name": "r²SCAN, with Bader's analysis of the density", "program": "our DFT code", "known_error": "In our tests on over 100 crystals, our DFT code's and VASP's mean charges of an element differed by 0.01 e in the median, and by about 0.3 e at most, in perchlorates, where our DFT code's match a calculation with all the electrons."}, "notes": ["Sites are numbered by element in the order of the structure's list, and are given only where an element's atoms differ by 0.05 e or more.", "A Bader charge is not an oxidation state: in a salt it's usually smaller, and in an alloy it also counts how the atoms share the space.", "Our own script averages the atoms' charges, and gives any maximum of the density on a bond between two like atoms of a non-metal or metalloid to those atoms.", "The remaining notes are on the crystal's structure and ground state.", "The gap in r²SCAN is typically 20 to 30% too narrow, by our tests."], "structure": {"cell": {"a": 7.294, "b": 7.887, "c": 16.102, "beta": 96.94}, "sites": [["La", "4e", 0.0293, 0.1257, 0.2566], ["La", "4e", 0.2644, 0.1277, 0.5925], ["La", "4e", 0.2699, 0.6272, 0.5977], ["Al", "4e", 0.2309, 0.1521, 0.9056], ["Al", "4e", 0.2352, 0.5935, 0.9058], ["Al", "4e", 0.4437, 0.627, 0.2972], ["O", "4e", 0.0189, 0.1062, 0.8432], ["O", "4e", 0.0209, 0.644, 0.8464], ["O", "4e", 0.2281, 0.1147, 0.0117], ["O", "4e", 0.2402, 0.631, 0.0127], ["O", "4e", 0.2459, 0.127, 0.3939], ["O", "4e", 0.2914, 0.6246, 0.2037], ["O", "4e", 0.3127, 0.1278, 0.1969], ["O", "4e", 0.4086, 0.0525, 0.8599], ["O", "4e", 0.4133, 0.6912, 0.8596]], "relaxed_in": "r²SCAN", "starting_structure": "a calculated one from the Materials Project"}, "values": {"mean_charges_e": {"La": 2.19, "Al": 2.56, "O": -1.58}, "charges_of_unlike_sites_e": {"O1": -1.53, "O2": -1.53, "O3": -1.55, "O4": -1.55, "O5": -1.66, "O6": -1.56, "O7": -1.53, "O8": -1.66, "O9": -1.66}, "mean_basin_volumes_Å3": {"La": 19.5, "Al": 3.6, "O": 17.8}}, "ground_state": {"method": "r²SCAN", "program": "our DFT code", "energy_above_hull_meV_per_atom": 101, "magnetic_order": "none"}, "notes_on_the_results": {"notes": ["The remaining notes are on the crystal's structure and ground state.", "The crystal lies 101 meV per atom above another structure of this formula, a measured one (COD 1521190) in space group R-3c."]}, "run_times": {"this_property": ["Our DFT code, r²SCAN single point with Bader charges (60 atoms, 40 k-points): 58 s on 16 vCPUs (Intel Xeon)."]}}